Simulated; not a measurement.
{"formula": "Ca2Pd2Ag", "space_group": "Immm", "property": "plasma frequency and Fermi velocity", "method": {"name": "r²SCAN", "program": "The DFT code and BoltzTraP2 26.3.1", "known_error": "In our tests on 28 metals, its plasma frequencies missed the measured ones by 13% in the median and were mostly too high, most of all in the magnets Fe and FeSn, at 1.7 and 2.6 times the measured."}, "notes": ["BoltzTraP2 interpolated the bands from 298 irreducible k-points. The sums over the Fermi surface are at 300 K, without spin–orbit coupling. The plasma frequency is Drude's, unscreened. All electrons are taken to have one mean free path λ, which isn't calculated. Correlations that make electrons heavier are left out."], "values": {"plasma_frequency_eV": 4.79, "rms_fermi_velocity_1e5_m_per_s": 7.99, "resistivity_times_mean_free_path_1e-16_ohm_m2": 17.4, "lowest_plasma_frequency_eV": 4.23, "highest_plasma_frequency_eV": 5.17, "resistivity_times_mean_free_path_along_best_axis_1e-16_ohm_m2": 15.4, "resistivity_times_mean_free_path_along_worst_axis_1e-16_ohm_m2": 22.2}, "structure": {"cell": {"a": 4.475, "b": 5.786, "c": 8.421}, "sites": [["Ca", "4i", 0, 0, 0.2975], ["Pd", "4g", 0, 0.2688, 0], ["Ag", "2b", 0, 0.5, 0.5]], "relaxed_in": "r²SCAN", "starting_structure": "a calculated one from the Materials Project"}, "ground_state": {"method": "r²SCAN", "program": "dft", "energy_above_hull_meV_per_atom": 0, "magnetic_order": "none"}, "notes_on_the_results": {"notes": ["The plasma frequency is 5.17 eV along b, 4.92 along a and 4.23 along c, with a root mean square of 4.79.", "The resistivity times λ is 15.4 × 10⁻¹⁶ Ω m² along b, 16.1 along a and 22.2 along c, with a harmonic mean of 17.4."]}, "run_times": {"this_property": ["r²SCAN single point with band energies, 3 runs (5 atoms, 576 k-points): from 10 s (bands at 136 k-points) to 14 s (bands at 320 k-points) on 4 vCPUs (AMD EPYC), summing to 38 s.", "BoltzTraP2, band interpolation and Boltzmann transport, 2 runs (5 atoms, 3 bands): 9 s (136 irreducible k-points) and 10 s (298 irreducible k-points) on 4 vCPUs (AMD EPYC).", "Together these used 3.8 vCPU-minutes."]}}